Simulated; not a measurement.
{"formula": "Ba5V5O14", "space_group": "C2/m", "property": "a calculation that gave no result", "of": {"calculation": "a search for hops corrected by DFT", "settings": {"ion": "O", "by": "vacancy", "directions": 1}}, "method": {"name": "a search for hops corrected by DFT, for the crystal as relaxed in r²SCAN+U (U = 1 eV on V)", "program": "UPET 0.3.1, and the DFT code"}, "notes": ["The remaining notes are on the crystal's structure and ground state.", "In our tests on oxides, the gap in r²SCAN with a U missed measured ones by 0.5 eV on average, and was about as often too wide as too narrow.", "r²SCAN+U can choose the wrong magnetic order, or give one to a crystal that really has none.", "With a U, an order of the d orbitals can distort a crystal far more than it really does."], "caution": "The crystal's structure or ground state is in some doubt; see the notes after the results.", "structure": {"cell": {"a": 10.06, "b": 5.773, "c": 12.056, "beta": 90.17}, "sites": [["Ba", "2a", 0, 0, 0], ["Ba", "4i", 0.3331, 0, 0.5701], ["Ba", "4i", 0.3337, 0, 0.2395], ["V", "2c", 0, 0, 0.5], ["V", "4i", 0.0019, 0, 0.2873], ["V", "4i", 0.3324, 0, 0.8689], ["O", "4i", 0.1545, 0, 0.3963], ["O", "4i", 0.1696, 0, 0.816], ["O", "4i", 0.3332, 0, 0.009], ["O", "8j", 0.0761, 0.2268, 0.6016], ["O", "8j", 0.0861, 0.2554, 0.1839]], "relaxed_in": "r²SCAN+U (U = 1 eV on V)", "starting_structure": "a calculated one from the Materials Project"}, "ground_state": {"method": "r²SCAN+U", "program": "dft", "energy_above_hull_meV_per_atom": 3, "magnetic_order": "ferromagnetic", "kind_of_order_is_decided_in_this_method": false}, "notes_on_the_results": {"notes": ["No barrier is given for O by vacancies, since DFT didn't settle the saddle in 10 steps from the learned potential's structure. The search ran in the learned potential PET-OMat, in a supercell of 72 atoms that repeats every 10.0 Å, with the crystal's lattice held. The vacancy is made by removing O²⁻, against a uniform background charge. In PET-OMat the perfect supercell is slightly unstable: relaxed from small random shifts, its atoms end up to 0.44 Å from their sites, and its energy falls by 3.8 meV per atom, or 0.28 eV in all. The hops are those of the distorted supercell, with one of each kind standing for the rest. As the potential relaxes it in this supercell, without DFT, the vacancy is lowest at O3. It is 0.05 eV higher when split, with one O between two empty sites, O3 and O3, that lie 3.36 Å apart (that O has 2 V at 2.02 to 2.07 Å and 4 Ba at 2.91 to 3.36 Å); 0.22 eV higher at O4; 0.25 eV higher at O1; and 0.60 eV higher at O5. In r²SCAN+U, O1 is the lowest, and O4 is 0.13 eV higher, O3 is 0.27 eV higher and the split form on O3/O3 is 0.33 eV higher. Energies are counted from the vacancy's lowest form, and the potential's values, in the same supercell, are in brackets. Those come from structures that the potential relaxed and DFT didn't. The vacancy's hop calculated in r²SCAN+U is one from O3 to O3, of 3.34 Å, with its saddle at 0.78 eV (0.09). DFT's steps broke off before they had settled the saddle at 0.78 eV, so that energy is only the last step's, and is no result. The potential's own energies, on structures that it relaxed and DFT didn't, give 0.09 eV in this supercell. Taken as they stand, DFT's give a path along b at 0.78 eV. That figure comes from a run that broke down, so it is no result. In the supercell the potential has 0.09 eV for the saddle that limits its own easiest path, and on the same structures, with no atom moved, a second potential, MACE-MPA-0, has 0.08 eV.", "The remaining notes are on the crystal's structure and ground state.", "The crystal's structure is within 0.1 Å of space group P-3m1.", "The crystal's relaxation began in space group P-3m1 with 24 atoms in the primitive cell, and didn't keep that symmetry.", "The lowest calculated mixture of competing phases rests on the fitted energy of V, with which that metal's compounds are usually off by 0.1 eV for each of its atoms, and seldom by over 0.3. Alloys and other metal-rich compounds of V are left out in r²SCAN+U, and one of them might lower the mixture.", "The magnetic order is undecided, since the lowest states are too close to rank with confidence."]}, "run_times": {"this_calculation": ["The learned potential PET-OMat, relaxations and nudged elastic bands for a vacancy's hops (71 atoms, at least 22 paths, minima and saddles relaxed again with 215 atoms): 67 min on 16 vCPUs (AMD EPYC).", "The learned potential PET-OMat, finite-difference Hessian to precondition DFT's steps, 5 runs (71 atoms): 38 to 42 s each on 4 vCPUs (AMD EPYC), summing to 3.3 min.", "r²SCAN+U single point, 46 runs (71 atoms, 6 k-points, spin-polarised, charged cell): 1.8 to 38 min each on 16 vCPUs, summing to 6.4 h.", "r²SCAN+U single point, with its SCF unconverged, 3 runs (71 atoms, 6 k-points, spin-polarised, charged cell): 4.2 to 5.8 min each on 16 vCPUs, summing to 15 min.", "Together these used 125 vCPU-hours."]}}